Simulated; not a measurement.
{"formula": "Sc4C2ON", "space_group": "I-4m2", "property": "relaxed structure and formation energy", "method": {"name": "r²SCAN", "program": "dft", "known_error": "On compounds other than oxides and halides in our tests, it missed measured formation enthalpies by 0.06 eV per atom and volumes by 1.6% on average. Its competing phases and elements may have used any of our builds. Put on one zero, their energies agreed within 0.13 meV per atom in nine of ten, but about one magnetic run in fifty ended in another state."}, "notes": ["A learned potential took the relaxation's first steps, and DFT finished it. No distortion of lower symmetry was looked for, except any that an order of spins or orbitals brings, so the crystal may be unstable against one.", "The hull is built from a list of measured and predicted phases of these elements, in the same method. Most of those were relaxed by a learned potential and then loosely by DFT, which in a few left the potential's cell as it was.", "In our tests the cohesive energies of 22 transition metals missed by 0.4 eV per atom on average, and a compound carries its elements' errors in proportion.", "The states at the Fermi level are averaged over about 0.1 eV.", "A label such as Sc1 counts that element's sites, in the structure's order.", "The formation energy is relative to hcp Sc (ferromagnetic in r²SCAN, unlike the real metal; the moments lower that metal by about 40 meV per Sc atom), graphite, O₂ molecules and N₂ molecules.", "Our list of phases has no other structure of this formula, so none was compared."], "structure": {"cell": {"a": 4.566, "c": 9.166}, "sites": [["Sc", "4e", 0, 0, 0.2504], ["Sc", "4f", 0, 0.5, 0.5052], ["C", "2a", 0, 0, 0], ["C", "2c", 0, 0.5, 0.25], ["O", "2b", 0, 0, 0.5], ["N", "2d", 0, 0.5, 0.75]], "relaxed_in": "r²SCAN", "before_relaxation": {"source": "a calculated one from the Alexandria database", "space_group": "I-4m2", "cell": {"a": 4.586, "c": 9.191}, "sites": [["Sc", "4e", 0, 0, 0.2505], ["Sc", "4f", 0, 0.5, 0.5046], ["C", "2a", 0, 0, 0], ["C", "2c", 0, 0.5, 0.25], ["O", "2b", 0, 0, 0.5], ["N", "2d", 0, 0.5, 0.75]]}}, "values": {"formation_energy_eV_per_atom": -1.678, "energy_above_hull_meV_per_atom": 89, "cohesive_energy_eV_per_atom": 6.55, "band_gap_eV": 0.0, "states_at_fermi_level_per_eV_per_atom": 0.36, "unenhanced_sommerfeld_coefficient_mJ_per_K2_per_mol_of_atoms": 0.85, "density_g_per_cm3": 4.06, "volume_Å3_per_atom": 11.94, "magnetic_order": "none", "dimensions_of_bonding": 3, "is_polar": false, "nearest_neighbours_Å": {"Sc–N": 2.24, "Sc–C": 2.28, "Sc–O": 2.28}, "neighbours": {"Sc1": "3 C (2 at 2.28 and 1 at 2.30 Å), 2 N at 2.28 Å and 1 O at 2.29 Å [ScC₃N₂O octahedron]", "Sc2": "1 N at 2.24 Å, 3 C (2 at 2.28 and 1 at 2.34 Å) and 2 O at 2.28 Å [ScNC₃O₂ octahedron]", "C1": "6 Sc (4 at 2.28 and 2 at 2.30 Å)", "C2": "6 Sc (4 at 2.28 and 2 at 2.34 Å)", "O": "6 Sc (4 at 2.28 and 2 at 2.29 Å)", "N": "6 Sc (2 at 2.24 and 4 at 2.28 Å)"}, "shortest_distances_of_other_pairs_Å": {"Sc–Sc": 3.2}, "lowest_mixture_of_other_formulas": [{"formula": "Sc2CO", "space_group": "I4_1/amd", "share_of_atoms": 0.5, "formation_energy_eV_per_atom": -2.146, "structure_is_from": "our own calculations"}, {"formula": "ScN", "space_group": "Fm-3m", "share_of_atoms": 0.25, "formation_energy_eV_per_atom": -2.18, "structure_is_from": "the Materials Project"}, {"formula": "Sc15C19", "space_group": "P4/mnc", "share_of_atoms": 0.137, "formation_energy_eV_per_atom": -0.563, "structure_is_from": "the Materials Project"}, {"formula": "Sc4C3", "space_group": "I-43d", "share_of_atoms": 0.113, "formation_energy_eV_per_atom": -0.641, "structure_is_from": "the Materials Project"}], "energy_above_that_mixture_meV_per_atom": 89}, "notes_on_the_results": {"notes": ["Through its 3 C, 1 O and 2 N, Sc1 shares edges with 12 Sc, and corners with 6 Sc (Sc–N/C/O–Sc 180°). Through its 3 C, 2 O and 1 N, Sc2 shares edges with 12 Sc, and corners with 6 Sc (Sc–N/C/O–Sc 178 to 180°).", "No lower state came from starting with parallel or opposed spins."]}, "run_times": {"relaxation_and_ground_state": ["The learned potential PET-MAD, first guess at the structure, which DFT may not use (8 atoms): 17 s on 4 vCPUs (AMD EPYC).", "r²SCAN single point, 10 runs (8 atoms): from 8 s (8×8×8 k-mesh, light settings) to 24 s (400 k-points, spin-polarised, light settings) on 4 vCPUs (Intel Xeon), summing to 2.1 min.", "r²SCAN single point, 4 runs (16 atoms, spin-polarised, light settings): from 12 s (256 k-points) to 36 s (216 k-points) on 16 vCPUs, summing to 91 s.", "r²SCAN relaxation (8 atoms, 400 k-points, 4 steps): 17 s on 4 vCPUs (Intel Xeon).", "r²SCAN single point with band energies (8 atoms, 432 k-points, bands at 194 k-points): 26 s on 4 vCPUs (Intel Xeon).", "Together these used 37 vCPU-minutes."]}}